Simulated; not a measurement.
{"formula": "Zr2Au2Zn15", "space_group": "R-3m", "property": "optical response and colour of a metal", "method": {"name": "r²SCAN", "program": "dft", "known_error": "In our tests on 21 metals, its reflectance near 633 nm missed the measured one by 4 percentage points in the median, but by 19 to 28 in copper, TiN and AuAl₂, and in an earlier test by 38 in VN."}, "notes": ["The spectrum is that of independent particles, without local fields or spin–orbit coupling. The free electrons' damping isn't calculated, but taken as 0.1 eV. The transitions between bands are smeared by 0.1 eV, and their lifetimes, which would smooth peaks and dips, are left out.", "A reflectance is a flat surface's at normal incidence, and the colour is that of its mirror reflection in daylight. They and ε are means over polarisations. The film is free-standing and has that mean ε, and the sunlight is AM1.5G. The sphere is far smaller than the wavelength, and a value for a range is a mean over photon energy. The dip is the lowest clear local minimum from 390 to 750 nm, and its place is only rough.", "The lowest plasmon is taken as the first energy at which ε₁ rises through zero with an ε₂ under 2, or under 5 if that zero is sharp. The strongest peak of energy loss can lie far higher. Over 8 eV ε₁ often grazes zero, so the plasmon can be many eV wide, and another zero could have counted. Its energy hasn't been tested against measurement."], "values": {"unscreened_plasma_energy_of_free_electrons_eV": 3.88, "least_unscreened_plasma_energy_over_polarisations_eV": 3.78, "polarisation_of_plasmon_and_onset": "none, as they are those of the mean ε", "lowest_plasmon_eV": 13.2, "interband_onset_eV": null, "reflectance_percent": {"450 nm": 51, "550 nm": 49, "633 nm": 52, "650 nm": 54}, "permittivity_at_633_nm": {"ε1": 0.6, "ε2": 19}, "dip_in_reflectance": {"wavelength_nm": 570, "reflectance_percent": 49}, "interband_ε2": {"0.5 eV": 83, "0.75 eV": 63, "1 eV": 35, "1.25 eV": 28, "1.5 eV": 24, "2 eV": 18, "3 eV": 26, "5 eV": 6.7}, "colour_CIELAB": {"L*": 76, "a*": 2, "b*": -2, "C*": 2}, "sunlight_absorbed_by_an_opaque_piece_percent": 41, "daylight_through_a_10_nm_film_percent": 23, "width_of_hyperbolic_range_eV": 0.0, "absorption_of_a_small_sphere_in_water_um2_per_um3": {"400 to 700 nm": 11, "700 to 1350 nm": 5.2}, "mean_interband_ε2_from_800_to_2500_nm": 43}, "structure": {"cell": {"a": 8.785, "c": 12.848}, "sites": [["Zr", "6c", 0, 0, 0.3424], ["Au", "6c", 0, 0, 0.1115], ["Zn", "9d", 0.5, 0, 0.5], ["Zn", "18f", 0.3018, 0, 0], ["Zn", "18h", 0.1596, 0.8404, 0.4853]], "relaxed_in": "r²SCAN", "starting_structure": "a calculated one from the Alexandria database"}, "ground_state": {"method": "r²SCAN", "program": "dft", "energy_above_hull_meV_per_atom": 3, "magnetic_order": "none"}, "notes_on_the_results": {"notes": ["The free electrons' plasma energy is 3.88 eV (3.9 across c and 3.8 along c). The mean ε₁ first rises through zero at 1.59 eV, but with an ε₂ of 24 that is too damped to count as a plasmon. The lowest zero that is sharp, or has little loss, is the plasmon at 13.20 eV.", "Up to 8 eV, the mean ε₂ of the transitions between bands has a local peak of 26 at 3.0 eV. It is already over 1 at 0.3 eV, the lowest energy that is looked at, so no onset is given. A clear window, in which it stays under 1 just above the plasmon, is looked for only where the plasmon lies under 5 eV.", "At 633 nm, by axis, ε is 1.3 + 19i across c and −0.76 + 19i along c.", "The absorption of a small sphere of it in water has no strong, clear peak between 0.5 and 5 eV, but rises to 54 μm² per μm³ by 5 eV. The sphere's plasmon needs ε₁ near −3.5 and a small ε₂.", "From 1.47 eV to 2.00 eV, ε₁ is negative for one polarisation and positive for another, and that is the widest of several such stretches. But to count as hyperbolic it has to be larger in size than ε₂ in both, and no such range is 0.05 eV wide. Within that stretch it comes nearest at 1.60 eV, where ε is 1.7 + 25i across c and −3.1 + 23i along c."]}, "run_times": {"this_property": ["r²SCAN single point with independent-particle optics (19 atoms, 200 k-points, 219 bands, k·p interpolation between the k-points): 3.0 min on 4 vCPUs (AMD EPYC)."]}}